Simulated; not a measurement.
{"formula": "TaMoIr2", "space_group": "P4/mmm", "property": "relaxed structure and formation energy", "method": {"name": "r²SCAN", "program": "dft", "known_error": "On alloys and other crystals with few anions or none in our tests, it missed measured formation enthalpies by 0.05 eV per atom and volumes by 1.5% on average. Its competing phases and elements may have used any of our builds. Put on one zero, their energies agreed within 0.13 meV per atom in nine of ten, but about one magnetic run in fifty ended in another state."}, "notes": ["A learned potential took the relaxation's first steps, and DFT finished it. No distortion of lower symmetry was looked for, except any that an order of spins or orbitals brings, so the crystal may be unstable against one.", "The values with spin–orbit coupling rest on a further run, with no atom moved. All the others leave it out.", "The hull is built from a list of measured and predicted phases of these elements, in the same method. Most of those were relaxed by a learned potential and then loosely by DFT, which in a few left the potential's cell as it was.", "In our tests the cohesive energies of 22 transition metals missed by 0.4 eV per atom on average, and a compound carries its elements' errors in proportion.", "The states at the Fermi level are averaged over about 0.1 eV.", "The formation energy is relative to bcc Ta, bcc Mo and fcc Ir.", "Our list of phases has no other structure of this formula, so none was compared."], "values": {"formation_energy_eV_per_atom": -0.504, "energy_above_hull_meV_per_atom": 44, "cohesive_energy_eV_per_atom": 7.46, "band_gap_eV": 0.0, "states_at_fermi_level_per_eV_per_atom": 0.72, "unenhanced_sommerfeld_coefficient_mJ_per_K2_per_mol_of_atoms": 1.69, "density_g_per_cm3": 17.98, "volume_Å3_per_atom": 15.27, "magnetic_order": "none", "formation_energy_with_spin_orbit_eV_per_atom": -0.506, "band_gap_with_spin_orbit_eV": 0.0, "states_at_fermi_level_with_spin_orbit_per_eV_per_atom": 0.72, "dimensions_of_bonding": 3, "is_polar": false, "nearest_neighbours_Å": {"Mo–Ir": 2.78, "Ta–Ir": 2.78}, "neighbours": {"Ta": "8 Ir at 2.78 Å and 4 Mo at 2.80 Å [cuboctahedron]", "Mo": "8 Ir at 2.78 Å and 4 Ta at 2.80 Å [cuboctahedron]", "Ir": "4 Ta at 2.78 Å, 4 Mo at 2.78 Å and 4 Ir at 2.80 Å [cuboctahedron]"}, "shortest_distances_of_other_pairs_Å": {"Ta–Ta": 3.89, "Mo–Mo": 3.89}, "lowest_mixture_of_other_formulas": [{"formula": "TaIr3", "space_group": "Pm-3m", "share_of_atoms": 0.654, "formation_energy_eV_per_atom": -0.751, "structure_is_from": "the Materials Project"}, {"formula": "TaMo4", "space_group": "I4/mmm", "share_of_atoms": 0.288, "formation_energy_eV_per_atom": -0.115, "structure_is_from": "Alexandria"}, {"formula": "Ta3Mo2Ir", "space_group": "Cmmm", "share_of_atoms": 0.058, "formation_energy_eV_per_atom": -0.417, "structure_is_by_analogy": true}], "energy_above_that_mixture_meV_per_atom": 44}, "structure": {"cell": {"a": 3.962, "c": 3.89}, "sites": [["Ta", "1a", 0, 0, 0], ["Mo", "1c", 0.5, 0.5, 0], ["Ir", "2e", 0, 0.5, 0.5]], "relaxed_in": "r²SCAN", "before_relaxation": {"source": "a calculated one from the Alexandria database", "space_group": "P4/mmm", "cell": {"a": 3.98, "c": 3.925}, "sites": [["Ta", "1a", 0, 0, 0], ["Mo", "1c", 0.5, 0.5, 0], ["Ir", "2e", 0, 0.5, 0.5]]}}, "notes_on_the_results": {"notes": ["No lower state came from starting with parallel or opposed spins."]}, "run_times": {"relaxation_and_ground_state": ["The learned potential PET-MAD, first guess at the structure, which DFT may not use (4 atoms): 10 s on 4 vCPUs (Intel Xeon).", "r²SCAN single point, 12 runs: from 6 s (4 atoms, 128 k-points, spin-polarised) to 21 s (8 atoms, 320 k-points, spin-polarised, light settings) on 4 vCPUs (AMD EPYC), summing to 2.0 min.", "r²SCAN relaxation (4 atoms, 588 k-points, 6 steps): 12 s on 4 vCPUs (AMD EPYC).", "r²SCAN relaxation (4 atoms, 3,528 k-points, 5 steps): 10 s on 16 vCPUs (AMD EPYC).", "r²SCAN single point with band energies (4 atoms, 686 k-points, bands at 326 k-points): 12 s on 4 vCPUs (AMD EPYC).", "r²SCAN single point with density of states (4 atoms, 2,304 k-points): 15 s on 4 vCPUs (AMD EPYC).", "r²SCAN+SOC single point with density of states (4 atoms, 2,304 k-points): 14 s on 16 vCPUs (AMD EPYC).", "Together these used 18 vCPU-minutes."]}}